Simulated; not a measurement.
{"series": "Core levels after adsorption of EtOH on bare Al₂O₃", "what_changes": "its form and face", "about": "These values are gathered from the members' own records, and the series may have further members that aren't given here. A pair of members is compared in the methods that have both. The methods disagree on it if two put it in opposite orders, each by more than any stated margin, and it's otherwise too close to tell if one is within that margin. Signs are counted likewise. A percentage is null where the mean size is within the margin. Agreement between methods doesn't show that they're right.", "quantities": [{"quantity": "O 1s binding energy from the clean face's vacuum level, in eV", "methods_and_checks": ["Plane-wave PAW DFT in VASP 6.6.1, as the difference of total energies with and without a core hole, corrected on a surface for the hole's periodic images. Each functional takes the same structure, which r²SCAN+rVV10 in our DFT code relaxed, mostly from a learned potential's proposal. Each element's binding energies are tied to one measured line, so the functionals' agreement on their size shows little, and it's their changes between members that test them. The runs have a frozen core, and on our test molecules r²SCAN's 2p shifts of Al, Si, P and S were on average 6 to 7% larger than all-electron PySCF's, by up to 0.6 eV, and some metals' were off by as large a share or more. A small shift whose initial- and final-state parts nearly cancel can be off by a larger one. A member with unlike atoms of an element gives the sort that its note names. Unless the quantity names an element, that atom can be of another element from one member to the next, as the one that binds comes first. Outside metals each face has its own zero, its vacuum level, so a change of binding energy between faces includes that of their potentials, and spectra wouldn't show it as it stands. Members can differ in their site and coverage, and their own records have the known errors."], "members": [{"member": "bare α-Al₂O₃(0001)", "note": "1s of O in EtOH, bonded to H and C, and to Al of the surface", "r²SCAN": 539.88, "HSE06": 539.88, "PBEsol": 539.87}, {"member": "bare α-Al₂O₃(1-102)", "note": "1s of O in EtOH, bonded to H and C, and to Al of the surface", "r²SCAN": 538.63, "HSE06": 538.61, "PBEsol": 538.65}, {"member": "bare amorphous Al₂O₃", "note": "1s of O in EtOH, bonded to H and C, and to Al of the surface", "r²SCAN": 540.52, "HSE06": 540.54, "PBEsol": 540.48}], "agreement": {"margin": 0.1, "all methods": {"on_each_member's_sign": {"agree": 3, "disagree": 0}, "on_each_pair's_order": {"agree": 3, "disagree": 0}}, "HSE06 against r²SCAN": {"on_each_member's_sign": {"agree": 3, "disagree": 0}, "on_each_pair's_order": {"agree": 3, "disagree": 0}, "mean_difference": 0.0, "mean_absolute_difference_as_percent_of_the_mean_size": 0.0, "mean_absolute_difference_in_changes_between_members_as_percent_of_their_mean_size": 2.1}, "PBEsol against r²SCAN": {"on_each_member's_sign": {"agree": 3, "disagree": 0}, "on_each_pair's_order": {"agree": 3, "disagree": 0}, "mean_difference": -0.01, "mean_absolute_difference_as_percent_of_the_mean_size": 0.0, "mean_absolute_difference_in_changes_between_members_as_percent_of_their_mean_size": 3.2}}}, {"quantity": "shift from free EtOH's O bonded to H and C, in eV", "methods_and_checks": ["Plane-wave PAW DFT in VASP 6.6.1, as the difference of total energies with and without a core hole, corrected on a surface for the hole's periodic images. Each functional takes the same structure, which r²SCAN+rVV10 in our DFT code relaxed, mostly from a learned potential's proposal. Each element's binding energies are tied to one measured line, so the functionals' agreement on their size shows little, and it's their changes between members that test them. The runs have a frozen core, and on our test molecules r²SCAN's 2p shifts of Al, Si, P and S were on average 6 to 7% larger than all-electron PySCF's, by up to 0.6 eV, and some metals' were off by as large a share or more. A small shift whose initial- and final-state parts nearly cancel can be off by a larger one. A member with unlike atoms of an element gives the sort that its note names. Unless the quantity names an element, that atom can be of another element from one member to the next, as the one that binds comes first. Outside metals each face has its own zero, its vacuum level, so a change of binding energy between faces includes that of their potentials, and spectra wouldn't show it as it stands. Members can differ in their site and coverage, and their own records have the known errors."], "members": [{"member": "bare α-Al₂O₃(0001)", "note": "1s of O in EtOH, bonded to H and C, and to Al of the surface; counted from free EtOH's O bonded to H and C", "r²SCAN": 1.12, "HSE06": 1.12, "PBEsol": 1.04}, {"member": "bare α-Al₂O₃(1-102)", "note": "1s of O in EtOH, bonded to H and C, and to Al of the surface; counted from free EtOH's O bonded to H and C", "r²SCAN": -0.13, "HSE06": -0.16, "PBEsol": -0.18}, {"member": "bare amorphous Al₂O₃", "note": "1s of O in EtOH, bonded to H and C, and to Al of the surface; counted from free EtOH's O bonded to H and C", "r²SCAN": 1.75, "HSE06": 1.78, "PBEsol": 1.64}], "agreement": {"margin": 0.1, "all methods": {"on_each_member's_sign": {"agree": 3, "disagree": 0}, "on_each_pair's_order": {"agree": 3, "disagree": 0}}, "HSE06 against r²SCAN": {"on_each_member's_sign": {"agree": 3, "disagree": 0}, "on_each_pair's_order": {"agree": 3, "disagree": 0}, "mean_difference": 0.0, "mean_absolute_difference_as_percent_of_the_mean_size": 2.0, "mean_absolute_difference_in_changes_between_members_as_percent_of_their_mean_size": 3.2}, "PBEsol against r²SCAN": {"on_each_member's_sign": {"agree": 3, "disagree": 0}, "on_each_pair's_order": {"agree": 3, "disagree": 0}, "mean_difference": -0.08, "mean_absolute_difference_as_percent_of_the_mean_size": 8.0, "mean_absolute_difference_in_changes_between_members_as_percent_of_their_mean_size": 3.2}}}, {"quantity": "C 1s binding energy from the clean face's vacuum level, in eV", "methods_and_checks": ["Plane-wave PAW DFT in VASP 6.6.1, as the difference of total energies with and without a core hole, corrected on a surface for the hole's periodic images. Each functional takes the same structure, which r²SCAN+rVV10 in our DFT code relaxed, mostly from a learned potential's proposal. Each element's binding energies are tied to one measured line, so the functionals' agreement on their size shows little, and it's their changes between members that test them. The runs have a frozen core, and on our test molecules r²SCAN's 2p shifts of Al, Si, P and S were on average 6 to 7% larger than all-electron PySCF's, by up to 0.6 eV, and some metals' were off by as large a share or more. A small shift whose initial- and final-state parts nearly cancel can be off by a larger one. A member with unlike atoms of an element gives the sort that its note names. Unless the quantity names an element, that atom can be of another element from one member to the next, as the one that binds comes first. Outside metals each face has its own zero, its vacuum level, so a change of binding energy between faces includes that of their potentials, and spectra wouldn't show it as it stands. Members can differ in their site and coverage, and their own records have the known errors."], "members": [{"member": "bare α-Al₂O₃(0001)", "note": "1s of C in EtOH, bonded to 2 H, O and C", "r²SCAN": 292.58, "HSE06": 292.66, "PBEsol": 292.51}, {"member": "bare α-Al₂O₃(1-102)", "note": "1s of C in EtOH, bonded to 2 H, O and C", "r²SCAN": 292.38, "HSE06": 292.42, "PBEsol": 292.31}, {"member": "bare amorphous Al₂O₃", "note": "1s of C in EtOH, bonded to 2 H, O and C", "r²SCAN": 293.28, "HSE06": 293.37, "PBEsol": 293.15}], "agreement": {"margin": 0.1, "all methods": {"on_each_member's_sign": {"agree": 3, "disagree": 0}, "on_each_pair's_order": {"agree": 3, "disagree": 0}}, "HSE06 against r²SCAN": {"on_each_member's_sign": {"agree": 3, "disagree": 0}, "on_each_pair's_order": {"agree": 3, "disagree": 0}, "mean_difference": 0.07, "mean_absolute_difference_as_percent_of_the_mean_size": 0.0, "mean_absolute_difference_in_changes_between_members_as_percent_of_their_mean_size": 5.6}, "PBEsol against r²SCAN": {"on_each_member's_sign": {"agree": 3, "disagree": 0}, "on_each_pair's_order": {"agree": 3, "disagree": 0}, "mean_difference": -0.09, "mean_absolute_difference_as_percent_of_the_mean_size": 0.0, "mean_absolute_difference_in_changes_between_members_as_percent_of_their_mean_size": 6.7}}}, {"quantity": "shift from free EtOH's C bonded to 2 H, O and C, in eV", "methods_and_checks": ["Plane-wave PAW DFT in VASP 6.6.1, as the difference of total energies with and without a core hole, corrected on a surface for the hole's periodic images. Each functional takes the same structure, which r²SCAN+rVV10 in our DFT code relaxed, mostly from a learned potential's proposal. Each element's binding energies are tied to one measured line, so the functionals' agreement on their size shows little, and it's their changes between members that test them. The runs have a frozen core, and on our test molecules r²SCAN's 2p shifts of Al, Si, P and S were on average 6 to 7% larger than all-electron PySCF's, by up to 0.6 eV, and some metals' were off by as large a share or more. A small shift whose initial- and final-state parts nearly cancel can be off by a larger one. A member with unlike atoms of an element gives the sort that its note names. Unless the quantity names an element, that atom can be of another element from one member to the next, as the one that binds comes first. Outside metals each face has its own zero, its vacuum level, so a change of binding energy between faces includes that of their potentials, and spectra wouldn't show it as it stands. Members can differ in their site and coverage, and their own records have the known errors."], "members": [{"member": "bare α-Al₂O₃(0001)", "note": "1s of C in EtOH, bonded to 2 H, O and C; counted from free EtOH's C bonded to 2 H, O and C", "r²SCAN": 0.24, "HSE06": 0.28, "PBEsol": 0.16}, {"member": "bare α-Al₂O₃(1-102)", "note": "1s of C in EtOH, bonded to 2 H, O and C; counted from free EtOH's C bonded to 2 H, O and C", "r²SCAN": 0.04, "HSE06": 0.04, "PBEsol": -0.04}, {"member": "bare amorphous Al₂O₃", "note": "1s of C in EtOH, bonded to 2 H, O and C; counted from free EtOH's C bonded to 2 H, O and C", "r²SCAN": 0.93, "HSE06": 0.99, "PBEsol": 0.8}], "agreement": {"margin": 0.1, "all methods": {"on_each_member's_sign": {"agree": 2, "disagree": 0, "too_close_to_tell": 1}, "on_each_pair's_order": {"agree": 3, "disagree": 0}}, "HSE06 against r²SCAN": {"on_each_member's_sign": {"agree": 2, "disagree": 0, "too_close_to_tell": 1}, "on_each_pair's_order": {"agree": 3, "disagree": 0}, "mean_difference": 0.0333, "mean_absolute_difference_as_percent_of_the_mean_size": 8.3, "mean_absolute_difference_in_changes_between_members_as_percent_of_their_mean_size": 6.7}, "PBEsol against r²SCAN": {"on_each_member's_sign": {"agree": 2, "disagree": 0, "too_close_to_tell": 1}, "on_each_pair's_order": {"agree": 3, "disagree": 0}, "mean_difference": -0.0967, "mean_absolute_difference_as_percent_of_the_mean_size": 24.0, "mean_absolute_difference_in_changes_between_members_as_percent_of_their_mean_size": 5.6}}}, {"quantity": "shift from free EtOH's C bonded to 3 H and C, in eV", "methods_and_checks": ["Plane-wave PAW DFT in VASP 6.6.1, as the difference of total energies with and without a core hole, corrected on a surface for the hole's periodic images. Each functional takes the same structure, which r²SCAN+rVV10 in our DFT code relaxed, mostly from a learned potential's proposal. Each element's binding energies are tied to one measured line, so the functionals' agreement on their size shows little, and it's their changes between members that test them. The runs have a frozen core, and on our test molecules r²SCAN's 2p shifts of Al, Si, P and S were on average 6 to 7% larger than all-electron PySCF's, by up to 0.6 eV, and some metals' were off by as large a share or more. A small shift whose initial- and final-state parts nearly cancel can be off by a larger one. A member with unlike atoms of an element gives the sort that its note names. Unless the quantity names an element, that atom can be of another element from one member to the next, as the one that binds comes first. Outside metals each face has its own zero, its vacuum level, so a change of binding energy between faces includes that of their potentials, and spectra wouldn't show it as it stands. Members can differ in their site and coverage, and their own records have the known errors."], "members": [{"member": "bare α-Al₂O₃(0001)", "note": "1s of C in EtOH, bonded to 3 H and C; counted from free EtOH's C bonded to 3 H and C", "r²SCAN": -0.21, "HSE06": -0.21, "PBEsol": -0.27}, {"member": "bare α-Al₂O₃(1-102)", "note": "1s of C in EtOH, bonded to 3 H and C; counted from free EtOH's C bonded to 3 H and C", "r²SCAN": -0.17, "HSE06": -0.17, "PBEsol": -0.26}, {"member": "bare amorphous Al₂O₃", "note": "1s of C in EtOH, bonded to 3 H and C; counted from free EtOH's C bonded to 3 H and C", "r²SCAN": 0.5, "HSE06": 0.51, "PBEsol": 0.39}], "agreement": {"margin": 0.1, "all methods": {"on_each_member's_sign": {"agree": 3, "disagree": 0}, "on_each_pair's_order": {"agree": 2, "disagree": 0, "too_close_to_tell": 1}}, "HSE06 against r²SCAN": {"on_each_member's_sign": {"agree": 3, "disagree": 0}, "on_each_pair's_order": {"agree": 2, "disagree": 0, "too_close_to_tell": 1}, "mean_difference": 0.00333, "mean_absolute_difference_as_percent_of_the_mean_size": 1.1, "mean_absolute_difference_in_changes_between_members_as_percent_of_their_mean_size": 1.4}, "PBEsol against r²SCAN": {"on_each_member's_sign": {"agree": 3, "disagree": 0}, "on_each_pair's_order": {"agree": 2, "disagree": 0, "too_close_to_tell": 1}, "mean_difference": -0.0867, "mean_absolute_difference_as_percent_of_the_mean_size": 29.5, "mean_absolute_difference_in_changes_between_members_as_percent_of_their_mean_size": 7.0}}}, {"quantity": "shift from the substrate's own line, of a surface atom that the species has changed, in eV", "methods_and_checks": ["Plane-wave PAW DFT in VASP 6.6.1, as the difference of total energies with and without a core hole, corrected on a surface for the hole's periodic images. Each functional takes the same structure, which r²SCAN+rVV10 in our DFT code relaxed, mostly from a learned potential's proposal. Each element's binding energies are tied to one measured line, so the functionals' agreement on their size shows little, and it's their changes between members that test them. The runs have a frozen core, and on our test molecules r²SCAN's 2p shifts of Al, Si, P and S were on average 6 to 7% larger than all-electron PySCF's, by up to 0.6 eV, and some metals' were off by as large a share or more. A small shift whose initial- and final-state parts nearly cancel can be off by a larger one. A member with unlike atoms of an element gives the sort that its note names. Unless the quantity names an element, that atom can be of another element from one member to the next, as the one that binds comes first. Outside metals each face has its own zero, its vacuum level, so a change of binding energy between faces includes that of their potentials, and spectra wouldn't show it as it stands. Members can differ in their site and coverage, and their own records have the known errors."], "members": [{"member": "bare α-Al₂O₃(0001)", "note": "2p3/2 of surface Al bonded to 3 O, and to O of the species", "r²SCAN": -0.09, "HSE06": -0.03, "PBEsol": 0.03}, {"member": "bare α-Al₂O₃(1-102)", "note": "2p3/2 of surface Al bonded to 5 O, and to O of the species", "r²SCAN": 0.12, "HSE06": 0.16, "PBEsol": 0.13}, {"member": "bare amorphous Al₂O₃", "note": "2p3/2 of surface Al bonded to 3 O, and to O of the species", "r²SCAN": -0.51, "HSE06": -0.49, "PBEsol": -0.42}], "agreement": {"margin": 0.1, "all methods": {"on_each_member's_sign": {"agree": 2, "disagree": 0, "too_close_to_tell": 1}, "on_each_pair's_order": {"agree": 2, "disagree": 0, "too_close_to_tell": 1}}, "HSE06 against r²SCAN": {"on_each_member's_sign": {"agree": 2, "disagree": 0, "too_close_to_tell": 1}, "on_each_pair's_order": {"agree": 3, "disagree": 0}, "mean_difference": 0.04, "mean_absolute_difference_as_percent_of_the_mean_size": 16.7, "mean_absolute_difference_in_changes_between_members_as_percent_of_their_mean_size": 6.3}, "PBEsol against r²SCAN": {"on_each_member's_sign": {"agree": 2, "disagree": 0, "too_close_to_tell": 1}, "on_each_pair's_order": {"agree": 2, "disagree": 0, "too_close_to_tell": 1}, "mean_difference": 0.0733, "mean_absolute_difference_as_percent_of_the_mean_size": 30.6, "mean_absolute_difference_in_changes_between_members_as_percent_of_their_mean_size": 17.5}}}]}